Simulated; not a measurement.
{"formula": "Sc2ZrZn6", "space_group": "P6/mmm", "property": "relaxed structure and formation energy", "method": {"name": "r²SCAN", "program": "dft", "known_error": "On alloys and other crystals with few anions or none in our tests, it missed measured formation enthalpies by 0.05 eV per atom and volumes by 1.5% on average. Its competing phases and elements may have used any of our builds. Put on one zero, their energies agreed within 0.13 meV per atom in nine of ten, but about one magnetic run in fifty ended in another state."}, "notes": ["A learned potential took the relaxation's first steps, and DFT finished it. No distortion of lower symmetry was looked for, except any that an order of spins or orbitals brings, so the crystal may be unstable against one.", "The hull is built from a list of measured and predicted phases of these elements, in the same method. Most of those were relaxed by a learned potential and then loosely by DFT, which in a few left the potential's cell as it was.", "In our tests the cohesive energies of 22 transition metals missed by 0.4 eV per atom on average, and a compound carries its elements' errors in proportion.", "The states at the Fermi level are averaged over about 0.1 eV.", "The formation energy is relative to hcp Sc (ferromagnetic in r²SCAN, unlike the real metal; the moments lower that metal by about 40 meV per Sc atom), ω-Zr (lower in r²SCAN than its usual form) and hcp Zn.", "Our list of phases has no other structure of this formula, so none was compared."], "caution": "Some of these results are doubtful; see the notes after them.", "values": {"formation_energy_eV_per_atom": -0.387, "energy_above_hull_meV_per_atom": 9, "cohesive_energy_eV_per_atom": 2.9, "band_gap_eV": 0.0, "states_at_fermi_level_per_eV_per_atom": 0.54, "unenhanced_sommerfeld_coefficient_mJ_per_K2_per_mol_of_atoms": 1.28, "density_g_per_cm3": 6.2, "volume_Å3_per_atom": 17.07, "magnetic_order": "ferromagnetic", "kind_of_order_is_decided_in_this_method": true, "net_moment_μB_per_formula_unit": 0.93, "dimensions_of_bonding": 3, "is_polar": false, "nearest_neighbours_Å": {"Zn–Zn": 2.48, "Sc–Zn": 2.95, "Zr–Zn": 2.95}, "neighbours": {"Sc": "12 Zn at 2.95 Å and 2 Sc at 3.19 Å", "Zr": "12 Zn at 2.95 Å and 2 Zr at 3.19 Å", "Zn": "5 Zn (1 at 2.48, 2 at 2.49 and 2 at 3.19 Å), 4 Sc at 2.95 Å and 2 Zr at 2.95 Å"}, "lowest_mixture_of_other_formulas": [{"formula": "ScZn2", "space_group": "P6/mmm", "share_of_atoms": 0.667, "formation_energy_eV_per_atom": -0.407, "structure_is_by_analogy": true}, {"formula": "ZrZn2", "space_group": "Fd-3m", "share_of_atoms": 0.333, "formation_energy_eV_per_atom": -0.374, "structure_is_from": "the Materials Project"}], "energy_above_that_mixture_meV_per_atom": 9}, "structure": {"cell": {"a": 7.459, "c": 3.188}, "sites": [["Sc", "2c", "1/3", "2/3", 0], ["Zr", "1a", 0, 0, 0], ["Zn", "6k", 0.3336, 0, 0.5]], "relaxed_in": "r²SCAN", "before_relaxation": {"source": "a calculated one from the Alexandria database", "space_group": "P6/mmm", "cell": {"a": 7.564, "c": 3.171}, "sites": [["Sc", "2c", "1/3", "2/3", 0], ["Zr", "1a", 0, 0, 0], ["Zn", "6k", 0.3333, 0, 0.5]]}}, "notes_on_the_results": {"notes": ["The relaxed crystal is itself among the listed phases, one from Alexandria.", "DFT often gives a metal weak moments that the real one lacks, so this one's may not be real."]}, "run_times": {"relaxation_and_ground_state": ["The learned potential PET-MAD, first guess at the structure, which DFT may not use (9 atoms): 14 s on 4 vCPUs (AMD EPYC).", "r²SCAN single point, 8 runs (9 atoms): from 7 s (63 k-points, spin-polarised) to 37 s (784 k-points, spin-polarised) on 4 vCPUs (AMD EPYC), summing to 2.2 min.", "r²SCAN single point, 2 runs (spin-polarised, light settings): 21 s (18 atoms, 198 k-points) and 30 s (36 atoms, 75 k-points) on 16 vCPUs (AMD EPYC).", "r²SCAN relaxation, 3 runs (9 atoms, 4 steps): from 10 s (784 k-points) to 19 s (784 k-points, spin-polarised) on 16 vCPUs (AMD EPYC), summing to 41 s.", "r²SCAN relaxation (9 atoms, 300 k-points, 5 steps): 18 s on 4 vCPUs (AMD EPYC).", "r²SCAN single point (18 atoms, 216 k-points, spin-polarised, light settings): 67 s on 16 vCPUs (AMD EPYC).", "r²SCAN single point (18 atoms, 150 k-points, spin-polarised, light settings): 70 s on 4 vCPUs (AMD EPYC).", "r²SCAN single point with band energies (9 atoms, 784 k-points, bands at 152 k-points, spin-polarised): 18 s on 16 vCPUs (AMD EPYC).", "Together these used 63 vCPU-minutes."]}}